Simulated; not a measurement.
{"formula": "YMnFe4", "space_group": "F-43m", "property": "orbital make-up of the electronic states", "method": {"name": "r²SCAN, with Löwdin's projections of the states", "program": "our DFT code", "known_error": "In our tests on 61 crystals, our DFT code and VASP agreed within 0.05 eV on a centre and 1 point on a share nine times in ten, but another choice of orbitals often changes a share by 10 to 60% of itself, and typically moves a centre by 0.1 eV, or by 0.3 for an early metal's d and 0.7 for a metal's p."}, "notes": ["Our DFT code projects the states on free atoms' orbitals, made orthogonal by Löwdin's method, and our own script averages over energy, so counts and shares are approximate.", "A shell's centre is the mean energy of the middle 80% of its filled states, over all its element's atoms, and its marks are the means around their 10% and 90% points. Its count includes its share of the bonds, so a formally empty shell has one too.", "Energies are from the Fermi level, and states are counted down to −12 eV, or −17 for Y 4d. A shell may have gaps between its marks, so its centre is a mean and needn't be a level. Weight in a distant band can pull a mark far out, and the centre too.", "Densities of states are of both spins, and are converged to about 5%, except beside narrow peaks and in dips. Those at the Fermi level are averaged over about 0.1 eV, so beside a steep edge they take in its tail.", "The rest of the states lies in shells that aren't named, such as most elements' outer s, or in no orbital, as between the atoms. Most metals' empty p shells aren't projected on, so their neighbours' counts and shares take in part of that weight.", "The d shell of Y is wide enough to take in part of the neighbours' states, so its weight in the filled states and at the Fermi level can be too high.", "The remaining notes are on the crystal's structure and ground state.", "r²SCAN puts the magnetic metals Cr, Fe and Co too low in energy beside many of their compounds, so one that has been made can seem unstable, most of all where that element is among its competing phases.", "r²SCAN can give a metal moments that are too large, or that the real one lacks, and can choose the wrong order."], "structure": {"cell": {"a": 7.104}, "sites": [["Y", "4a", 0, 0, 0], ["Mn", "4c", 0.25, 0.25, 0.25], ["Fe", "16e", 0.6247, 0.6247, 0.6247]], "relaxed_in": "r²SCAN", "starting_structure": "a calculated one from the Alexandria database"}, "values": {"filled_shells": {"Y 4d": {"electrons_per_atom": 2.6, "centre_eV": -2.01, "lower_mark_eV": -4.3, "upper_mark_eV": -0.3}, "Mn 3d": {"electrons_per_atom": 5.5, "centre_eV": -2.45, "lower_mark_eV": -3.8, "upper_mark_eV": -0.9}, "Fe 3d": {"electrons_per_atom": 6.8, "centre_eV": -2.1, "lower_mark_eV": -3.8, "upper_mark_eV": -0.5}}, "states_at_the_fermi_level_per_eV_per_atom": 1.16, "mean_states_per_eV_per_atom_in_ranges_from_the_fermi_level": {"−1.5 to 0 eV": 1.41, "−0.3 to 0 eV": 1.2, "0 to 0.3 eV": 1.0, "0 to 1.5 eV": 0.57}, "shares_at_the_fermi_level_percent": {"Fe 3d": 55, "Mn 3d": 14, "Y 4d": 11, "the rest": 20}, "states_at_the_fermi_level_per_eV_per_atom_of_its_element": {"Y 4d": 0.74, "Mn 3d": 0.99, "Fe 3d": 0.96}}, "ground_state": {"method": "r²SCAN", "program": "our DFT code", "energy_above_hull_meV_per_atom": 116, "magnetic_order": "ferromagnetic"}, "notes_on_the_results": {"notes": ["Within 1.5 eV of the Fermi level the density of states, per eV and atom and averaged over about 0.1 eV, is highest (1.89) at −0.55 eV. It stays above half of that from −1.28 to +0.18 eV. Within 1.5 eV of the Fermi level it is lowest (0.25) at +0.45 eV."]}, "run_times": {"this_property": ["Our DFT code, r²SCAN single point with density of states (6 atoms, 9×9×9 k-mesh, 16×16×16 k-mesh for the density of states, spin-polarised): 95 s on 4 vCPUs (Intel Xeon)."]}}